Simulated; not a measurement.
{"formula": "SrBi2Se4", "space_group": "R-3m", "property": "phonon spectrum", "method": {"name": "harmonic phonons by finite displacements in r²SCAN+rVV10", "program": "The DFT code for the forces and phonopy 4.13 for the interpolation, with our own scripts for the force constants and sums", "known_error": "In our tests of r²SCAN on insulators without moments, the highest optical frequency at Γ, without any longitudinal shift, was typically 1.3% from the measured one (91 crystals) and the entropy at 298 K 1.2% (62), with nine in ten within about 6 and 4%, but one soft polar mode was 30% too low."}, "notes": ["The force constants are from frozen waves at 4 distinct wavevectors, on a superlattice that is at least 8 Å across.", "The LO–TO splitting is from Born charges and ε∞ found by perturbation theory with r²SCAN.", "The optical frequencies at Γ are without the shift of the longitudinal modes.", "The sums over the modes are given whether or not the crystal survives to each temperature, and leave out anharmonicity and thermal expansion.", "An instability between the calculated wavevectors could be missed, as could a weak one to a uniform strain.", "The Debye temperature is that of a Debye spectrum with the same mean frequency, and can lie far from the usual one, which rests on the sound waves.", "The dispersion's lines are in the reciprocal axes of the conventional cell, and run from Γ up to the wave that doubles the primitive cell. A point with * is interpolated, which is least sure for the lowest branches, and can make a real mode imaginary. At ζ = 0 the longitudinal modes have their shift for that direction. On a superlattice under 10 Å across, a low mode with * can be off by half or more, as one was in our test of HfVGe.", "Wavevectors q are in the reciprocal axes of the conventional cell.", "The vibrations are calculated without spin–orbit coupling, which can shift them with such heavy atoms.", "The remaining notes are on the crystal's structure and ground state.", "The ground state's two gaps alone don't show whether spin–orbit coupling has inverted the bands.", "Without spin–orbit coupling, the gap in r²SCAN+rVV10 of a compound of Pb, Bi or Po can be far wider than the real one, as it is in PbTe and Bi₂Te₃.", "With spin–orbit coupling a gap in r²SCAN+rVV10 is usually too narrow, unless the bands are inverted, so it needn't be nearer the real one than the gap without."], "caution": "Some of these results are doubtful; see the notes after them.", "values": {"has_imaginary_modes": false, "highest_frequency_cm-1": 205, "optical_frequencies_at_gamma_cm-1": [29, 29, 53, 55, 55, 106, 106, 110, 120, 120, 140, 140, 145, 145, 160, 165, 179, 180], "highest_longitudinal_frequency_at_gamma_cm-1": 205, "frequencies_at_zone_boundary_cm-1": {"q = (0, 0, 3/2)": [16, 16, 23, 26, 26, 46, 57, 57, 100, 100, 113, 127, 127, 136, 136, 146, 146, 159, 176, 179, 204], "q = (1/2, 0, 1/2)": [47, 48, 50, 51, 64, 65, 83, 85, 104, 114, 114, 118, 126, 129, 133, 148, 148, 149, 159, 161, 169], "q = (0, 1/2, 1)": [49, 49, 49, 50, 64, 67, 81, 85, 97, 118, 119, 122, 125, 127, 129, 148, 149, 152, 157, 160, 169]}, "dispersion_cm-1": {"(ζ, 0, 0)": {"ζ = 0": [0, 0, 0, 29, 29, 53, 55, 73, 106, 106, 110, 120, 140, 140, 143, 145, 160, 165, 179, 180, 181], "ζ = 3/8*": [46, 47, 47, 48, 65, 67, 81, 91, 107, 112, 115, 123, 128, 130, 135, 145, 146, 150, 155, 163, 172], "ζ = 3/4*": [39, 41, 42, 44, 61, 64, 71, 95, 104, 110, 119, 127, 128, 136, 143, 144, 147, 154, 160, 168, 175], "ζ = 9/8*": [24, 28, 34, 36, 43, 53, 59, 78, 103, 108, 122, 128, 131, 137, 141, 145, 151, 159, 171, 174, 187], "ζ = 3/2": [49, 49, 49, 50, 64, 67, 81, 85, 97, 118, 119, 122, 125, 127, 129, 148, 149, 152, 157, 160, 169]}, "(ζ, ζ, 0)": {"ζ = 0": [0, 0, 0, 29, 29, 53, 55, 73, 106, 106, 110, 120, 140, 140, 143, 145, 160, 165, 179, 180, 181], "ζ = 1/6*": [39, 46, 47, 48, 62, 72, 74, 95, 98, 117, 118, 124, 125, 141, 142, 145, 145, 153, 158, 161, 171], "ζ = 1/4*": [47, 48, 51, 55, 70, 76, 84, 91, 106, 114, 118, 124, 125, 131, 133, 143, 147, 151, 153, 156, 161], "ζ = 1/3*": [46, 48, 49, 57, 76, 79, 79, 107, 107, 118, 118, 124, 125, 127, 127, 133, 147, 147, 151, 157, 157], "ζ = 1/2": [49, 49, 49, 50, 64, 67, 81, 85, 97, 118, 119, 122, 125, 127, 129, 148, 149, 152, 157, 160, 169]}, "(0, 0, ζ)": {"ζ = 0": [0, 0, 0, 29, 29, 53, 55, 55, 106, 106, 112, 120, 120, 140, 140, 145, 145, 160, 174, 180, 205], "ζ = 3/8*": [6, 6, 8, 28, 28, 52, 56, 56, 105, 105, 112, 121, 121, 139, 139, 145, 145, 160, 174, 180, 205], "ζ = 3/4*": [11, 11, 15, 28, 28, 50, 56, 56, 103, 103, 113, 124, 124, 138, 138, 146, 146, 159, 175, 180, 205], "ζ = 9/8*": [14, 14, 21, 27, 27, 47, 57, 57, 101, 101, 113, 126, 126, 136, 136, 146, 146, 159, 175, 180, 204], "ζ = 3/2": [16, 16, 23, 26, 26, 46, 57, 57, 100, 100, 113, 127, 127, 136, 136, 146, 146, 159, 176, 179, 204]}}, "density_of_states": {"bin_width_cm-1": 20, "percent_of_modes": [0, 3, 17, 10, 7, 13, 19, 22, 8, 0, 0]}, "mean_frequency_cm-1": 108, "mean_frequency_by_element_cm-1": {"Sr": 122, "Bi": 73, "Se": 122}, "debye_temperature_of_the_mean_frequency_K": 207, "widest_gap_cm-1": 0, "zero_point_energy_meV_per_atom": 20.1, "vibrational_free_energy_meV_per_atom": {"50 K": 19, "100 K": 12, "200 K": -17, "298 K": -57, "600 K": -225, "1000 K": -507}, "vibrational_entropy_J_per_K_mol_atoms": {"50 K": 7.6, "100 K": 19.1, "200 K": 34.5, "298 K": 44.1, "600 K": 61.3, "1000 K": 73.9}, "isochoric_heat_capacity_J_per_K_mol_atoms": {"50 K": 12.4, "100 K": 20.1, "200 K": 23.6, "298 K": 24.3, "600 K": 24.8, "1000 K": 24.9}, "isochoric_specific_heat_at_298_K_J_per_g_K": 0.207, "mean_on_site_force_constant_N_per_m": {"Sr": 85, "Bi": 85, "Se": 74}, "rms_displacement_along_one_axis_at_298_K_Å": {"Sr": 0.101, "Bi": 0.114, "Se": 0.105}, "rms_displacement_along_one_axis_at_0_K_Å": {"Sr": 0.043, "Bi": 0.038, "Se": 0.045}, "rms_displacement_by_axis_at_298_K_Å": {"Sr": {"c": 0.113, "perpendicular to c": 0.094}, "Bi": {"c": 0.127, "perpendicular to c": 0.107}, "Se": {"c": 0.113, "perpendicular to c": 0.1}}}, "structure": {"cell": {"a": 4.225, "c": 40.089}, "sites": [["Sr", "3a", 0, 0, 0], ["Bi", "6c", 0, 0, 0.4279], ["Se", "6c", 0, 0, 0.132], ["Se", "6c", 0, 0, 0.287]], "relaxed_in": "r²SCAN+rVV10", "starting_structure": "a calculated one, made by putting other elements into a structure from the Materials Project or the Crystallography Open Database and relaxing it with the learned potential PET-OMat"}, "ground_state": {"method": "r²SCAN+rVV10", "program": "dft", "energy_above_hull_meV_per_atom": 37, "magnetic_order": "none"}, "notes_on_the_results": {"notes": ["The zone's boundary is listed only where a wave doubles the cell. The softest mode there has 58% of its kinetic energy on Bi and 32% on Se, and moves the atoms mostly perpendicular to c. Bi moves furthest.", "The spectrum has no gap wider than 6 cm⁻¹.", "The displacements are rough, since they rest on long waves that slide layers, chains or molecules past one another."]}, "run_times": {"this_property": ["r²SCAN+rVV10 single point (7 atoms, 392 k-points): 14 s on 4 vCPUs (AMD EPYC).", "r²SCAN+rVV10 single point, 28 runs: from 16 s (7 atoms, 392 k-points) to 46 s (14 atoms, 196 k-points) on 16 vCPUs, summing to 15 min.", "r²SCAN DFPT permittivity and Born charges with their ground state (7 atoms, 128 k-points, 432-point k-mesh for the density and further k-points of its own for the field's response): 53 s on 16 vCPUs (AMD EPYC).", "phonopy, phonon spectrum and thermal properties from given force constants (7 atoms): 2 s on 4 vCPUs (Intel Xeon).", "phonopy, phonon density of states from given force constants (7 atoms): 1 s on 4 vCPUs (Intel Xeon).", "phonopy, phonon dispersion from given force constants (7 atoms): 1 s on 4 vCPUs (Intel Xeon).", "Together these used 4.3 vCPU-hours."]}}